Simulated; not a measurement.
{"formula": "Ca5In4Al", "space_group": "P4/mmm", "property": "relaxed structure and formation energy", "method": {"name": "r²SCAN", "program": "dft", "known_error": "On alloys and other crystals with few anions or none in our tests, it missed measured formation enthalpies by 0.05 eV per atom and volumes by 1.5% on average. Its competing phases and elements may have used any of our builds. Put on one zero, their energies agreed within 0.13 meV per atom in nine of ten, but about one magnetic run in fifty ended in another state."}, "notes": ["A learned potential took the relaxation's first steps, and DFT finished it. No distortion of lower symmetry was looked for, except any that an order of spins or orbitals brings, so the crystal may be unstable against one.", "The hull is built from a list of measured and predicted phases of these elements, in the same method. Most of those were relaxed by a learned potential and then loosely by DFT, which in a few left the potential's cell as it was.", "The states at the Fermi level are averaged over about 0.1 eV.", "A label such as Ca1 counts that element's sites, in the structure's order.", "The formation energy is relative to fcc Ca, tetragonal In and fcc Al.", "Our list of phases has no other structure of this formula, so none was compared."], "values": {"formation_energy_eV_per_atom": -0.502, "energy_above_hull_meV_per_atom": 32, "cohesive_energy_eV_per_atom": 2.86, "band_gap_eV": 0.0, "states_at_fermi_level_per_eV_per_atom": 0.43, "unenhanced_sommerfeld_coefficient_mJ_per_K2_per_mol_of_atoms": 1.02, "density_g_per_cm3": 4.11, "volume_Å3_per_atom": 27.77, "magnetic_order": "none", "dimensions_of_bonding": 3, "is_polar": false, "nearest_neighbours_Å": {"Ca–Al": 3.25, "Ca–In": 3.3}, "neighbours": {"Ca1": "8 In at 3.32 Å and 6 Ca (4 at 3.81 and 2 at 3.89 Å)", "Ca2": "8 In at 3.33 Å and 6 Ca (4 at 3.81, 1 at 3.87 and 1 at 3.89 Å)", "Ca3": "4 Al at 3.25 Å, 4 In at 3.30 Å and 6 Ca (1 at 3.64, 4 at 3.81 and 1 at 3.87 Å)", "In1": "8 Ca (4 at 3.32 and 4 at 3.33 Å)", "In2": "8 Ca (4 at 3.30 and 4 at 3.33 Å)", "Al": "8 Ca at 3.25 Å"}, "shortest_distances_of_other_pairs_Å": {"In–Al": 3.73, "In–In": 3.81, "Al–Al": 3.81}, "lowest_mixture_of_other_formulas": [{"formula": "CaIn", "space_group": "I4/mmm", "share_of_atoms": 0.7, "formation_energy_eV_per_atom": -0.586, "structure_is_from": "the Materials Project"}, {"formula": "CaAl2", "space_group": "Fd-3m", "share_of_atoms": 0.15, "formation_energy_eV_per_atom": -0.363, "structure_is_from": "the Materials Project"}, {"formula": "Ca2In", "space_group": "Pnma", "share_of_atoms": 0.15, "formation_energy_eV_per_atom": -0.468, "structure_is_from": "the Materials Project"}], "energy_above_that_mixture_meV_per_atom": 32}, "structure": {"cell": {"a": 3.807, "c": 19.157}, "sites": [["Ca", "1a", 0, 0, 0], ["Ca", "2g", 0, 0, 0.2032], ["Ca", "2g", 0, 0, 0.4051], ["In", "2h", 0.5, 0.5, 0.101], ["In", "2h", 0.5, 0.5, 0.3055], ["Al", "1d", 0.5, 0.5, 0.5]], "relaxed_in": "r²SCAN", "before_relaxation": {"source": "a calculated one from the Alexandria database", "space_group": "P4/mmm", "cell": {"a": 3.864, "c": 18.781}, "sites": [["Ca", "1a", 0, 0, 0], ["Ca", "2g", 0, 0, 0.2037], ["Ca", "2g", 0, 0, 0.4059], ["In", "2h", 0.5, 0.5, 0.1012], ["In", "2h", 0.5, 0.5, 0.3061], ["Al", "1d", 0.5, 0.5, 0.5]]}}, "notes_on_the_results": {"notes": ["No moments survive from a start with parallel spins."]}, "run_times": {"relaxation_and_ground_state": ["The learned potential PET-MAD, first guess at the structure, which DFT may not use (10 atoms): 12 s on 4 vCPUs (Intel Xeon).", "r²SCAN single point, 4 runs (10 atoms): from 8 s (128 k-points, light settings) to 17 s (36 k-points, spin-polarised) on 4 vCPUs (AMD EPYC), summing to 56 s.", "r²SCAN relaxation (10 atoms, 144 k-points, 5 steps): 7 s on 16 vCPUs (AMD EPYC).", "r²SCAN single point with band energies (10 atoms, 162 k-points, bands at 111 k-points): 14 s on 16 vCPUs (AMD EPYC).", "Together these used 10 vCPU-minutes."]}}